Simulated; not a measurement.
{"formula": "ZnVO3F", "space_group": "P2_1/m", "property": "refractive index and optical absorption", "method": {"name": "r²SCAN by independent particles, moved to HSE06's gap, without excitons, local fields, phonons or spin–orbit coupling", "program": "dft", "known_error": "In our tests on 54 crystals with direct gaps over 1.2 eV, it missed the refractive index measured below the gap by 3% on average, while Abbe numbers were about a quarter too high, and absorption near the edge was often only half the measured."}, "notes": ["The onsets share the error of HSE06's gap. In our tests on 35 oxides of early transition metals to which it gave over 4 eV, HSE06's gap was always wider than the measured one, mostly an edge of absorption, by 1.0 eV on average.", "Coordinates of k are in the reciprocal axes of the conventional cell.", "The remaining notes are on the crystal's structure and ground state.", "In our tests on thirteen oxides of pentavalent V, the gap in r²SCAN was from 13% narrower than the measured one to 30% wider, and more often wider."], "structure": {"cell": {"a": 6.295, "b": 3.408, "c": 6.534, "beta": 111.3}, "sites": [["Zn", "2e", 0.1566, 0.25, 0.2056], ["V", "2e", 0.3214, 0.25, 0.7804], ["O", "2e", 0.0958, 0.25, 0.8798], ["O", "2e", 0.1893, 0.25, 0.5165], ["O", "2e", 0.5835, 0.25, 0.147], ["F", "2e", 0.6437, 0.25, 0.7385]], "relaxed_in": "r²SCAN", "starting_structure": "a calculated one from the Open Quantum Materials Database"}, "values": {"refractive_index_at_long_wavelengths": 2.19, "electronic_permittivity": 4.78, "refractive_index_at_589_nm": 2.28, "refractive_index_at_589_nm_by_polarisation": {"perpendicular to the bc plane": 2.12, "along b": 2.33, "along c": 2.37}, "birefringence_at_long_wavelengths": 0.222, "birefringence_at_589_nm": 0.244, "abbe_number": 17, "onset_of_direct_absorption_at_1_per_μm_eV": 4.19, "onset_above_band_gap_eV": 0.16, "onset_of_direct_absorption_at_10_per_μm_eV": 4.28, "direct_absorption_at_589_nm_per_μm": 0, "efficiency_of_an_ideal_solar_cell_0.5_μm_thick_by_direct_absorption_percent": 0.0}, "ground_state": {"method": "r²SCAN", "program": "dft", "energy_above_hull_meV_per_atom": 15, "magnetic_order": "none"}, "notes_on_the_results": {"notes": ["Every transition is moved up by 1.27 eV, which makes the least direct gap 4.13 eV, as in HSE06. The band gap in HSE06 is 4.04 eV, and without phonons nothing is absorbed between the two.", "The transition across r²SCAN's least direct gap, at a point near k = (0.62, 0, −0.35), is weak: its Kane energy 2|p|²/m is 0.06 eV, as a mean over polarisations. The first transition at that point whose mean Kane energy is 1 eV or more lies 1.00 eV higher.", "Some polarisation reaches 1 per μm at 4.14 eV, and at 4.25 eV all of them do, a spread of 0.11 eV. The first polarisation lies along b and the last at 55° from c, 90° apart.", "Up to 11 eV, the mean ε₂, smoothed, has peaks of 8.0 at 4.9 eV, 5.3 at 6.9 eV and 6.2 at 7.9 eV.", "The remaining notes are on the crystal's structure and ground state.", "The crystal's relaxation began in space group P-1 with 12 atoms in the primitive cell, and ended within 0.03 Å of the higher symmetry of space group P2_1/m."]}, "run_times": {"this_property": ["HSE06 single point with band energies (12 atoms, 84 k-points, bands at 15 k-points): 24 s on 16 vCPUs (AMD EPYC).", "r²SCAN single point with independent-particle optics, 2 runs (12 atoms, 128 k-points): 28 s (1 k-point for the optics, 28 empty bands) and 8.6 min (42 empty bands) on 4 vCPUs (AMD EPYC).", "Together these used 43 vCPU-minutes."]}}